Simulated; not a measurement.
{"formula": "Sc3P2", "space_group": "Pnma", "property": "optical response and colour of a metal", "method": {"name": "r²SCAN", "program": "dft", "known_error": "In our tests on 21 metals, its reflectance near 633 nm missed the measured one by 4 percentage points in the median, but by 19 to 28 in copper, TiN and AuAl₂, and in an earlier test by 38 in VN."}, "notes": ["The spectrum is that of independent particles, without local fields or spin–orbit coupling. The free electrons' damping isn't calculated, but taken as 0.1 eV. The transitions between bands are smeared by 0.1 eV, and their lifetimes, which would smooth peaks and dips, are left out.", "A reflectance is a flat surface's at normal incidence, and the colour is that of its mirror reflection in daylight. They and ε are means over polarisations. The film is free-standing and has that mean ε, and the sunlight is AM1.5G. The sphere is far smaller than the wavelength, and a value for a range is a mean over photon energy. The dip is the lowest clear local minimum from 390 to 750 nm, and its place is only rough.", "The lowest plasmon is taken as the first energy at which ε₁ rises through zero with an ε₂ under 2, or under 5 if that zero is sharp. The strongest peak of energy loss can lie far higher. Over 8 eV ε₁ often grazes zero, so the plasmon can be many eV wide, and another zero could have counted. Its energy hasn't been tested against measurement."], "values": {"unscreened_plasma_energy_of_free_electrons_eV": 1.9, "least_unscreened_plasma_energy_over_polarisations_eV": 1.36, "polarisation_of_plasmon_and_onset": "along b", "lowest_plasmon_eV": 17.04, "interband_onset_eV": null, "reflectance_percent": {"450 nm": 36, "550 nm": 29, "633 nm": 30, "650 nm": 32}, "permittivity_at_633_nm": {"ε1": 3.0, "ε2": 6.9}, "dip_in_reflectance": {"wavelength_nm": 580, "reflectance_percent": 28}, "interband_ε2": {"0.5 eV": 56, "0.75 eV": 33, "1 eV": 20, "1.25 eV": 15, "1.5 eV": 13, "2 eV": 6.6, "3 eV": 11, "5 eV": 8.2}, "colour_CIELAB": {"L*": 61, "a*": 3, "b*": -9, "C*": 9}, "sunlight_absorbed_by_an_opaque_piece_percent": 57, "daylight_through_a_10_nm_film_percent": 51, "width_of_hyperbolic_range_eV": 0.0, "absorption_of_a_small_sphere_in_water_um2_per_um3": {"400 to 700 nm": 13, "700 to 1350 nm": 9.7}, "mean_interband_ε2_from_800_to_2500_nm": 25}, "structure": {"cell": {"a": 6.948, "b": 3.773, "c": 14.422}, "sites": [["Sc", "4c", 0.0082, 0.25, 0.1033], ["Sc", "4c", 0.1625, 0.25, 0.723], ["Sc", "4c", 0.3645, 0.25, 0.9316], ["P", "4c", 0.1273, 0.25, 0.2941], ["P", "4c", 0.2557, 0.25, 0.5421]], "relaxed_in": "r²SCAN", "starting_structure": "a calculated one from the Materials Project"}, "ground_state": {"method": "r²SCAN", "program": "dft", "energy_above_hull_meV_per_atom": 0, "magnetic_order": "none"}, "notes_on_the_results": {"notes": ["The free electrons' plasma energy is 1.90 eV (1.4 along a, 2.7 along b and 1.4 along c). The plasmon is given for light polarised along b, where the crystal conducts best. That polarisation's ε₁ first rises through zero at 0.49 eV, but with an ε₂ of 40 that is too damped to count as a plasmon. The lowest zero that is sharp, or has little loss, is the plasmon at 17.04 eV.", "Up to 8 eV, the mean ε₂ of the transitions between bands has a local peak of 11 at 3.1 eV. For light polarised along b, the ε₂ of the transitions between bands is already over 1 at 0.3 eV, the lowest energy that is looked at, so no onset is given. A clear window, in which it stays under 1 just above the plasmon, is looked for only where the plasmon lies under 5 eV.", "At 633 nm, depending on the polarisation, it reflects 28% along a, 31% along b and 32% along c, a contrast of 4 points.", "Between 0.5 and 5 eV, a small sphere of it in water absorbs with its most prominent peak at 1.86 eV, where its cross-section for each volume is 17 μm² per μm³ and ε is 0.51 + 7.4i for the polarisation that absorbs most. By 5 eV that cross-section has risen further, to 53. The sphere's plasmon needs ε₁ near −3.5 and a small ε₂.", "From 0.3 eV, the lowest energy that is looked at, to 1.82 eV, ε₁ is negative for one polarisation and positive for another, and that is the widest of several such stretches. But to count as hyperbolic it has to be larger in size than ε₂ in both, and no such range is 0.05 eV wide. Within that stretch it comes nearest at 0.30 eV, where ε is 66 + 94i along a, −31 + 55i along b and 23 + 53i along c."]}, "run_times": {"this_property": ["r²SCAN single point with independent-particle optics (20 atoms, 180 k-points, 170 empty bands): 22 min on 16 vCPUs (AMD EPYC)."]}}